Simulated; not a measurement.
{"material": "amorphous SiO₂/largely crystalline HfO₂ with an oxide layer of 50% Ga and 50% In, at 10.9×10¹⁴ cations/cm²", "family": "thinner and thicker dipole layers between amorphous silica and largely crystalline hafnia", "design": {"dopant": "In", "codopant": "Ga", "share": 50, "cations": 12}, "added_cations_1e14_per_cm2": {"Ga": 5.44, "In": 5.44}, "method": "Learned potentials made this structure. NEP89 quenched the two films, and PET-MAD relaxed them, and then, with every mass set to 25 u, melted the middle of the stack at 5000 K, held it at 3200 K for 4.5 ps, cooled it to 1400 K in 9 ps and then to 100 K, and relaxed it. r²SCAN at 500 eV (PAW, Γ point, dipole correction) then relaxed it for up to 12 steps, towards 0.12 eV/Å. Atoms tagged 0 stayed where the potentials put them, and those tagged 2 moved as one body. The undoped stacks' and crystalline oxides' values were calculated beforehand in the DFT code, with the same PAW files. A threshold shift is the vacuum step of a blank, which is the same stack with a layer of HfO₂, less this stack's. The blank's layer has as many cations as this one. What HSE06 adds to the blank is taken from a blank with eight. No cell was tested for whether bonds still join the silica to the hafnia.", "check_against_measurements": "At this dose the method failed its check. With La, Al and Y, mean shifts from the blank were 0.37 V off, where predicting no shift gives 0.29, though the three came out in the measured order. From the stack with no layer, which wasn't the check's zero, they were 0.20 V off. The measured values were interpolated or scaled from other doses, and the other elements and quantities are unchecked at this one. No measured shift was compared for Ga. No measured shift was compared for In.", "limits": "There is no silicon channel, gate metal or fixed charge, and the layer was put at the interface by hand. The potentials have no explicit long-range electrostatics. PET-MAD's energies favour large dipoles more than r²SCAN's do, so it probably exaggerates differences between layers. The slab's free faces can set its gap. The melt's height is fixed by an assumed volume for each oxide, which the added thickness mostly repeats.", "note": "This is one small glass. Its step scatters from glass to glass by 0.6 to 1.2 V, depending on the layer, so only the mean of many is a prediction. A state's shares are as the DFT code divides it among the atoms, and another division would give other shares.", "zero_of_the_shifts": "The blank only adds HfO₂ to HfO₂, which should shift nothing, yet its vacuum step lies 0.41 ± 0.05 V from that of the stack with no layer, for an unknown cause. So the zero of these shifts is unsure by about that much, and those from the blank were mostly more negative than the measured ones. This layer's mean shift is negative from the blank and positive from the stack with no layer, so the calculation doesn't show which way it moves a threshold.", "threshold_shift_of_all_cells_V": {"mean": -0.045, "standard_error": 0.074, "cells": 126, "mean_from_the_stack_with_no_layer": 0.359}, "r2SCAN": {"vacuum_step_hafnia_less_silica_eV": -1.204, "slab_gap_eV": 2.499, "highest_filled_state_shares": {"O": 0.94, "Si": 0.0, "Hf": 0.03, "In": 0.02, "Ga": 0.01}, "lowest_empty_state_shares": {"O": 0.53, "Si": 0.02, "Hf": 0.01, "In": 0.39, "Ga": 0.04}, "threshold_shift_V": -0.552, "largest_force_left_eV_per_angstrom": 0.073, "dopants": {"Ga": {"effective_coordination_number": 3.92, "oxygen_bond_angstrom": 1.846, "share_of_its_oxygens_on_Si": 0.37, "share_of_its_oxygens_on_Hf": 0.26}, "In": {"effective_coordination_number": 4.37, "oxygen_bond_angstrom": 2.102, "share_of_its_oxygens_on_Si": 0.17, "share_of_its_oxygens_on_Hf": 0.44}}, "Si_O_Si_bridges": 43, "oxygens_on_one_Si": 10, "O_O_bonds": 0}, "structure_from_the_learned_potentials": {"cell_angstrom": [10.5, 10.5, 30.0], "elements": "O Si O Si O O O O O O Si O Si O O O O Si O Si O O O Si O O Si O O O O Si Si Si O O Si O Si O O O O O O O Si Si Si O Si O Si Si O Si O O O O Si O Si Si O O O O O O Si O O Hf O O Hf Hf Hf Hf O Hf O O Hf O Hf Hf Hf Hf O Hf O O O Hf O O Hf Hf O O O O O O O O O O O Hf Hf O O O O O Hf O Hf Hf O Hf Hf O O O Hf O O O O O O O Hf O O O O O O O O In O O Ga O In O O O O O O Ga O O In In Ga O O O Ga Ga In O Ga O O In", "tags": "011100111010010010100100011001100000111000110001110100000111101111111011211212222112122221111221122112222122121211212221211211122221121111121211111111111111111111111111111111", "positions_angstrom": [[3.092, 1.121, 7.628], [8.585, 5.511, 11.485], [5.338, 5.653, 9.815], [6.593, 9.926, 11.142], [2.183, 6.984, 5.836], [3.866, 6.94, 7.877], [1.6, 2.26, 9.57], [9.635, 6.623, 10.837], [2.174, 1.138, 11.914], [9.058, 6.115, 8.546], [1.697, 10.096, 11.209], [5.565, 9.463, 7.469], [1.804, 0.98, 8.593], [0.7, 4.97, 9.976], [3.583, 2.873, 5.814], [0.832, 9.074, 6.475], [8.929, 1.587, 10.408], [8.568, 6.41, 7.035], [2.079, 10.243, 9.632], [7.041, 9.083, 8.031], [3.903, 4.361, 8.111], [8.895, 5.091, 13.051], [1.005, 6.893, 8.148], [4.42, 4.039, 6.596], [9.868, 6.897, 6.146], [7.085, 6.098, 11.599], [5.573, 2.436, 10.918], [9.535, 0.22, 5.467], [8.294, 2.97, 8.096], [2.297, 3.777, 11.634], [5.489, 9.071, 11.945], [8.001, 0.454, 6.0], [0.483, 0.132, 6.202], [3.167, 1.306, 6.022], [6.786, 10.088, 5.262], [8.024, 4.979, 6.413], [1.841, 5.247, 11.117], [5.615, 3.818, 11.788], [5.614, 4.591, 15.99], [7.524, 7.674, 7.277], [7.779, 2.079, 5.821], [0.487, 0.898, 7.648], [6.842, 9.266, 9.645], [6.622, 4.612, 14.682], [7.997, 10.326, 7.529], [5.934, 3.531, 6.803], [3.774, 6.914, 6.233], [8.163, 2.851, 9.707], [2.54, 2.409, 10.863], [2.486, 8.972, 11.994], [7.532, 3.424, 6.745], [4.561, 6.208, 12.364], [3.947, 5.738, 8.984], [5.308, 9.598, 5.872], [4.627, 8.132, 5.521], [0.841, 7.464, 6.624], [4.285, 0.281, 5.455], [6.557, 2.667, 9.689], [8.08, 9.951, 11.784], [0.097, 10.158, 11.311], [9.265, 0.556, 11.652], [4.343, 5.45, 5.768], [10.422, 6.247, 9.358], [5.603, 5.453, 11.42], [8.575, 4.165, 10.565], [0.388, 1.971, 17.14], [4.055, 2.214, 10.417], [2.892, 6.0, 10.14], [9.475, 1.31, 13.052], [1.712, 0.873, 5.39], [8.176, 5.113, 14.528], [6.039, 0.979, 11.478], [3.8, 3.089, 22.732], [6.919, 8.324, 19.15], [2.778, 6.386, 18.965], [9.0, 8.335, 24.686], [1.533, 8.375, 19.221], [10.297, 3.084, 24.314], [2.386, 8.337, 23.213], [5.049, 3.085, 24.316], [6.521, 10.085, 22.924], [6.52, 1.231, 19.498], [5.553, 9.713, 19.729], [9.049, 6.584, 22.728], [9.39, 10.148, 20.484], [9.0, 1.337, 24.686], [10.297, 6.584, 24.314], [10.298, 10.084, 24.315], [7.634, 1.335, 23.21], [1.247, 4.863, 19.273], [2.92, 8.284, 20.932], [3.806, 3.001, 20.584], [2.715, 10.179, 19.111], [9.049, 10.083, 22.729], [3.751, 8.338, 24.69], [6.677, 4.976, 19.331], [6.507, 4.755, 17.326], [3.751, 4.841, 24.69], [2.385, 4.838, 23.214], [3.936, 6.381, 20.602], [2.446, 8.348, 17.236], [0.941, 4.835, 24.736], [3.751, 1.338, 24.689], [9.0, 4.836, 24.687], [1.272, 6.587, 22.925], [2.611, 4.838, 21.056], [9.051, 3.085, 22.728], [6.194, 8.334, 24.734], [7.949, 1.315, 21.07], [6.522, 3.084, 22.925], [0.23, 9.904, 18.804], [5.048, 10.084, 24.315], [1.364, 1.191, 18.776], [7.978, 8.371, 20.992], [6.193, 1.334, 24.737], [7.868, 4.808, 21.041], [1.271, 3.085, 22.927], [1.272, 10.087, 22.926], [7.635, 4.835, 23.211], [7.666, 2.984, 19.071], [2.384, 1.336, 23.215], [9.433, 6.673, 20.605], [0.069, 8.427, 20.83], [7.634, 8.335, 23.211], [3.9, 10.237, 20.699], [5.113, 4.666, 20.613], [5.14, 1.391, 20.98], [3.8, 10.086, 22.731], [5.048, 6.584, 24.314], [6.521, 6.584, 22.924], [3.8, 6.588, 22.73], [10.456, 4.887, 20.923], [6.804, 8.367, 17.151], [0.942, 8.335, 24.738], [3.833, 8.109, 14.236], [2.603, 1.31, 21.118], [9.197, 3.183, 20.544], [8.047, 6.53, 19.106], [2.2, 3.034, 19.286], [0.942, 1.334, 24.738], [0.287, 6.721, 18.988], [6.193, 4.834, 24.736], [5.54, 6.86, 19.494], [1.242, 7.359, 15.112], [0.996, 0.155, 14.625], [5.981, 7.549, 15.398], [1.759, 4.621, 17.118], [1.663, 6.23, 12.36], [9.702, 0.657, 14.742], [4.675, 5.987, 15.908], [9.78, 7.634, 15.157], [6.18, 9.477, 14.736], [4.65, 3.326, 15.961], [7.964, 6.749, 14.856], [3.634, 0.296, 14.332], [9.17, 4.514, 15.62], [2.834, 1.522, 17.095], [4.579, 2.017, 17.218], [6.02, 0.91, 17.46], [8.465, 1.5, 15.859], [2.617, 6.376, 16.579], [7.331, 10.279, 16.338], [1.807, 2.935, 16.326], [4.964, 2.703, 18.905], [10.388, 1.491, 20.259], [1.866, 2.967, 14.53], [4.813, 9.648, 13.524], [3.123, 7.308, 12.649], [2.345, 9.266, 15.378], [9.992, 3.903, 18.756], [2.21, 1.37, 13.872], [7.997, 10.196, 18.98], [9.082, 9.499, 15.36], [9.045, 3.078, 17.1]]}, "structure_after_r2SCAN": {"cell_angstrom": [10.5, 10.5, 30.0], "elements": "O Si O Si O O O O O O Si O Si O O O O Si O Si O O O Si O O Si O O O O Si Si Si O O Si O Si O O O O O O O Si Si Si O Si O Si Si O Si O O O O Si O Si Si O O O O O O Si O O Hf O O Hf Hf Hf Hf O Hf O O Hf O Hf Hf Hf Hf O Hf O O O Hf O O Hf Hf O O O O O O O O O O O Hf Hf O O O O O Hf O Hf Hf O Hf Hf O O O Hf O O O O O O O Hf O O O O O O O O In O O Ga O In O O O O O O Ga O O In In Ga O O O Ga Ga In O Ga O O In", "tags": "011100111010010010100100011001100000111000110001110100000111101111111011211212222112122221111221122112222122121211212221211211122221121111121211111111111111111111111111111111", "positions_angstrom": [[3.092, 1.121, 7.628], [8.644, 5.537, 11.409], [5.342, 5.642, 9.818], [6.649, 9.934, 11.113], [2.183, 6.984, 5.836], [3.866, 6.94, 7.877], [1.611, 2.275, 9.543], [9.654, 6.699, 10.782], [2.243, 1.14, 11.84], [9.058, 6.115, 8.546], [1.745, 10.097, 11.187], [5.565, 9.463, 7.469], [1.804, 0.98, 8.593], [0.697, 4.992, 9.989], [3.583, 2.873, 5.814], [0.832, 9.074, 6.475], [8.997, 1.601, 10.357], [8.568, 6.41, 7.035], [2.097, 10.233, 9.604], [7.041, 9.083, 8.031], [3.903, 4.361, 8.111], [9.115, 5.083, 12.906], [1.005, 6.893, 8.148], [4.42, 4.039, 6.596], [9.868, 6.897, 6.146], [7.129, 6.066, 11.61], [5.596, 2.43, 10.916], [9.535, 0.22, 5.467], [8.294, 2.97, 8.096], [2.328, 3.789, 11.593], [5.57, 9.018, 11.866], [8.001, 0.454, 6.0], [0.483, 0.132, 6.202], [3.167, 1.306, 6.022], [6.786, 10.088, 5.262], [8.024, 4.979, 6.413], [1.853, 5.263, 11.118], [5.64, 3.808, 11.787], [5.885, 4.601, 15.795], [7.524, 7.674, 7.277], [7.779, 2.079, 5.821], [0.487, 0.898, 7.648], [6.898, 9.268, 9.632], [6.889, 4.609, 14.493], [7.997, 10.326, 7.529], [5.934, 3.531, 6.803], [3.774, 6.914, 6.233], [8.196, 2.854, 9.695], [2.575, 2.431, 10.813], [2.53, 8.97, 11.966], [7.532, 3.424, 6.745], [4.598, 6.196, 12.366], [3.947, 5.738, 8.984], [5.308, 9.598, 5.872], [4.627, 8.132, 5.521], [0.841, 7.464, 6.624], [4.285, 0.281, 5.455], [6.596, 2.64, 9.704], [8.131, 10.01, 11.755], [0.144, 10.146, 11.286], [9.337, 0.585, 11.603], [4.343, 5.45, 5.768], [10.435, 6.266, 9.338], [5.635, 5.44, 11.42], [8.604, 4.194, 10.494], [0.678, 2.006, 16.932], [4.09, 2.246, 10.37], [2.894, 6.018, 10.132], [9.6, 1.38, 12.963], [1.712, 0.873, 5.39], [8.432, 5.127, 14.384], [6.032, 0.962, 11.482], [4.191, 3.116, 22.481], [7.27, 8.336, 18.922], [3.15, 6.399, 18.717], [9.392, 8.362, 24.436], [1.875, 8.414, 19.016], [10.689, 3.111, 24.064], [2.777, 8.364, 22.963], [5.441, 3.112, 24.065], [6.912, 10.112, 22.674], [6.862, 1.249, 19.256], [5.924, 9.718, 19.543], [9.441, 6.611, 22.478], [9.733, 10.174, 20.234], [9.392, 1.364, 24.436], [10.688, 6.611, 24.064], [10.69, 10.111, 24.065], [8.026, 1.362, 22.96], [1.608, 4.896, 19.047], [3.281, 8.311, 20.69], [4.161, 3.034, 20.331], [3.067, 10.221, 18.869], [9.441, 10.11, 22.478], [4.143, 8.365, 24.439], [7.023, 5.007, 19.104], [6.803, 4.765, 17.111], [4.142, 4.868, 24.44], [2.776, 4.865, 22.964], [4.295, 6.407, 20.356], [2.756, 8.383, 17.066], [1.333, 4.862, 24.486], [4.142, 1.365, 24.438], [9.392, 4.863, 24.436], [1.664, 6.614, 22.675], [2.98, 4.867, 20.81], [9.442, 3.112, 22.477], [6.585, 8.361, 24.484], [8.305, 1.331, 20.817], [6.914, 3.111, 22.675], [0.571, 9.936, 18.573], [5.44, 10.111, 24.065], [1.698, 1.223, 18.548], [8.35, 8.402, 20.742], [6.584, 1.361, 24.486], [8.235, 4.834, 20.794], [1.663, 3.112, 22.676], [1.663, 10.114, 22.676], [8.027, 4.862, 22.96], [8.02, 3.002, 18.832], [2.776, 1.363, 22.964], [9.795, 6.689, 20.36], [0.424, 8.457, 20.599], [8.026, 8.362, 22.961], [4.255, 10.261, 20.452], [5.471, 4.692, 20.376], [5.493, 1.423, 20.723], [4.191, 10.113, 22.48], [5.44, 6.611, 24.064], [6.912, 6.611, 22.673], [4.192, 6.615, 22.48], [10.83, 4.913, 20.705], [7.099, 8.36, 16.936], [1.334, 8.362, 24.488], [3.991, 8.152, 14.165], [2.965, 1.346, 20.868], [9.564, 3.212, 20.313], [8.406, 6.55, 18.862], [2.552, 3.065, 19.036], [1.334, 1.361, 24.488], [0.649, 6.752, 18.762], [6.584, 4.861, 24.486], [5.906, 6.878, 19.274], [1.488, 7.444, 14.962], [1.22, 0.227, 14.481], [6.249, 7.56, 15.203], [2.061, 4.682, 16.902], [1.698, 6.247, 12.362], [9.943, 0.704, 14.62], [4.966, 6.004, 15.719], [10.03, 7.644, 14.928], [6.411, 9.492, 14.564], [4.92, 3.341, 15.755], [8.213, 6.768, 14.663], [3.859, 0.364, 14.215], [9.446, 4.574, 15.475], [3.119, 1.538, 16.859], [4.868, 2.022, 17.0], [6.275, 0.882, 17.257], [8.708, 1.533, 15.724], [2.92, 6.436, 16.358], [7.604, 10.279, 16.147], [2.092, 2.997, 16.142], [5.309, 2.746, 18.658], [10.738, 1.519, 20.03], [2.12, 3.049, 14.351], [4.979, 9.664, 13.44], [3.173, 7.32, 12.645], [2.557, 9.369, 15.282], [10.334, 3.957, 18.544], [2.444, 1.43, 13.757], [8.342, 10.213, 18.712], [9.347, 9.515, 15.171], [9.334, 3.115, 16.925]]}, "run_times": ["melt and quench of 2 cells with the learned potential PET-MAD, 64 runs (174 atoms): 2,272 to 5,808 s each on 4 vCPUs (AMD EPYC, Intel Xeon).", "r²SCAN relaxation, 127 runs (174 atoms): 98 to 1,355 s each on 16 vCPUs (AMD EPYC, Intel Xeon).", "HSE06 single point, 4 runs (174 atoms): 565 to 763 s each on 16 vCPUs (AMD EPYC)."]}